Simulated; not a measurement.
{"formula": "As1.5Ni0.5Se3", "space_group": "P2_1/c", "property": "random alloy", "of": {"alloy": "(As1-xNix)2Se3", "x": 0.25}, "method": {"name": "r²SCAN+rVV10 on a special quasirandom cell of 60 atoms, at 0 K and without the entropy of mixing; the gap is HSE06's without spin–orbit coupling, from that cell's highest filled level to its lowest empty one", "program": "The DFT code, and icet 4.0 for the arrangement", "known_error": "In our tests on 44 magnetic insulators of 3d metals, HSE06 missed the measured gap, mostly an edge of absorption, by 0.7 eV on average, and was usually too wide."}, "notes": ["The gap is that of one small arrangement, whose outermost levels may lie on a few atoms, so it can differ in a larger cell.", "Without a U, r²SCAN's gap in a compound with moments on an open d shell can be several times too narrow, or missing.", "HSE06 can hold up the moments of an open d shell, and open a false gap in a compound that is really a metal, or make a real gap far too wide.", "The distances are means over each shared site's 3 nearest atoms in the structure that is given, and leave out any bond that the cell has formed since.", "Ni is spread evenly over 2 kinds of site, though real atoms may prefer one."], "caution": "Some of these results are doubtful; see the notes after them.", "structure": {"cell": {"a": 3.996, "b": 10.096, "c": 12.838, "beta": 110.27}, "sites": [[{"As": 0.75, "Ni": 0.25}, "4e", 0.0781, 0.198, 0.5057], [{"As": 0.75, "Ni": 0.25}, "4e", 0.3455, 0.2167, 0.7766], ["Se", "4e", 0.1087, 0.613, 0.6108], ["Se", "4e", 0.3738, 0.087, 0.3833], ["Se", "4e", 0.4185, 0.6812, 0.3616]], "relaxed_in": "r²SCAN+rVV10", "starting_structure": "one between the relaxed As2Se3 and Ni2Se3, both begun in the structure of As2Se3, which is a measured one from the Crystallography Open Database"}, "values": {"band_gap_eV": 0.58, "mixing_energy_meV_per_atom": 93.6, "interaction_parameter_eV_per_shared_site": 1.248, "formation_energy_eV_per_atom": -0.075, "net_spin_moment_μB_per_atom": 0.07, "mean_sizes_of_spin_moments_in_atomic_spheres_μB": {"Ni": 0.43}, "density_g_per_cm3": 5.18, "volume_Å3_per_atom": 24.27, "volume_above_vegards_law_percent": 0.4, "mean_lengths_of_the_given_structures_bonds_Å": {"As–Se": 2.52, "Ni–Se": 2.39}}, "ground_state": {"method": "r²SCAN+rVV10", "program": "dft", "energy_above_hull_meV_per_atom": 124}, "notes_on_the_results": {"notes": ["Those differ slightly, which adds to the error of any difference between the runs, and can by itself fail a check.", "The cell didn't keep the structure that is given, since its atoms moved up to 0.9 Å from their sites, so its values are those of a distorted form.", "Ni2Se3 relaxes far from this structure, into space group Pnnm, and the mixing energy and Vegard's law are taken from that form.", "Among measured and predicted phases the hull is of As2Se3 (P2_1/c), NiSe2 (Pa-3) and NiAsSe (P2_13), and lies 30 meV per atom below those end members.", "Neither end member was found to have moments, and the cell was started with parallel spins on Ni. Another cell, which was started without spin, gave a mixing energy of 98.1 meV per atom, at x = 0.25. No other start was tried, so a lower state may exist.", "The structure is the supercell's average, in As2Se3's symmetry, and the atoms lie up to 0.93 Å from its sites. A learned potential took the relaxation's first steps, and DFT finished it.", "The formation energy is relative to grey As, ferromagnetic fcc Ni and trigonal Se."]}, "run_times": {"this_property": ["r²SCAN+rVV10 single point (20 atoms, 20 k-points, spin-polarised): 17 s on 16 vCPUs (Intel Xeon).", "r²SCAN+rVV10 relaxation, 2 runs (20 atoms): 19 s (84 k-points, 2 steps) and 22 s (20 k-points, 9 steps) on 16 vCPUs.", "r²SCAN+rVV10 single point with band energies, 3 runs (20 atoms, 20 k-points): from 13 s (bands at 61 k-points) to 19 s (bands at 51 k-points) on 16 vCPUs, summing to 45 s.", "The learned potential PET-OMat, first guess at the structure, which DFT may not use (20 atoms): 12 s on 4 vCPUs (AMD EPYC).", "r²SCAN+rVV10 single point, 20 runs: from 9 s (20 atoms, 108 k-points, light settings) to 6.7 min (60 atoms, 75 k-points, spin-polarised) on 16 vCPUs, summing to 18 min.", "r²SCAN+rVV10 relaxation, 8 runs: from 20 s (20 atoms, 40 k-points, spin-polarised, 4 steps) to 5.1 min (60 atoms, 36 k-points, spin-polarised, 4 steps) on 16 vCPUs, summing to 14 min.", "r²SCAN+rVV10 single point with band energies, 4 runs: from 31 s (20 atoms, 126 k-points, bands at 138 k-points) to 18 min (60 atoms, 75 k-points, bands at 96 k-points, spin-polarised) on 16 vCPUs (AMD EPYC), summing to 41 min.", "The learned potential PET-OMat, relaxations of the shaken end members, with the choice of their supercell (60 atoms): 99 s on 4 vCPUs (AMD EPYC).", "icet and the learned potential PET-OMat, search for a special quasirandom structure, and its relaxation to start DFT from (60 atoms): 2.4 min on 4 vCPUs (AMD EPYC).", "r²SCAN+rVV10 relaxation, unconverged, 6 runs (60 atoms, 36 k-points, 6 steps): from 4.1 min to 14 min (spin-polarised) on 16 vCPUs (AMD EPYC), summing to 51 min.", "HSE06 single point with band energies (60 atoms, 4 k-points, bands at 2 k-points, spin-polarised): 76 min on 32 vCPUs (AMD EPYC).", "PBEsol+U single point, 2 runs (60 atoms, 2 k-points, spin-polarised): 39 to 59 s each on 4 vCPUs (AMD EPYC).", "PBEsol+U search for the lowest filling of the orbitals (60 atoms, 2 k-points, spin-polarised, light settings): 2.5 min on 16 vCPUs (AMD EPYC).", "HSE06 single point with band energies (60 atoms, 4 k-points, bands at 2 k-points, spin-polarised): 8.8 min on 32 vCPUs (Intel Xeon).", "Together these used 79 vCPU-hours.", "Its runs, timed or not, include those on its pure end members."]}}